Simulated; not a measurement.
{"formula": "CrBO3", "space_group": "R-3c", "property": "magnetocrystalline anisotropy and orbital moments", "method": {"name": "r²SCAN with spin–orbit coupling, in the projected form, by second variation, without the spins' canting", "program": "dft", "known_error": "On insulators with first-row d³ or high-spin d⁵ ions in our tests, it missed the measured anisotropy by up to 0.35 meV per magnetic atom. On eight of those in the DFT code, second variation missed by up to 0.13 meV, which was half of that crystal's measured value, and gave the wrong sign for one with a tiny anisotropy. r²SCAN has no unique form for spins that can tilt. On 60 random magnets with small cells, in the DFT code but with older PAW data and coarser k-meshes, the spin–orbit part in its multicollinear form, which we trust less, differed from the projected form's by a median of 21%, and had the other sign for 6."}, "notes": ["These values belong to the calculated collinear order, which may well not be the real one, and another order would have others.", "The anisotropy is for 0 K, and includes the dipolar energy. We haven't tested the orbital moments against measurements.", "The remaining notes are on the crystal's structure and ground state.", "In our tests on oxides, the gap in r²SCAN with a U missed measured ones by 0.5 eV on average, and was about as often too wide as too narrow.", "r²SCAN+U can choose the wrong magnetic order, or give one to a crystal that really has none."], "caution": "Some of these results are doubtful; see the notes after them.", "structure": {"cell": {"a": 4.585, "c": 14.306}, "sites": [["Cr", "6b", 0, 0, 0], ["B", "6a", 0, 0, 0.25], ["O", "18e", 0.3, 0, 0.25]], "relaxed_in": "r²SCAN+U (U = 1 eV on Cr)", "starting_structure": "a measured one from the Crystallography Open Database"}, "values": {"anisotropy_constant_MJ_per_m3": -0.16, "anisotropy_energy_meV_per_magnetic_atom": -0.043, "easy_plane_at_right_angles_to": "c", "direction_is_clear_of_the_known_error": false, "spin_magnetisation_T": 0.81, "orbital_moments_μB": {"spins along c": {"Cr": -0.022}, "spins along a": {"Cr": -0.024}}}, "ground_state": {"method": "r²SCAN+U", "program": "dft", "energy_above_hull_meV_per_atom": 0, "magnetic_order": "ferromagnetic", "kind_of_order_is_decided_in_this_method": false}, "notes_on_the_results": {"notes": ["Spin–orbit coupling is added to the collinear state by second variation. In r²SCAN the spin moments within atomic spheres are Cr 2.47 μB. This calculation leaves out the U, so its moments and gap differ from the ground state's. Without spin–orbit coupling, and on a rough k-mesh, the gap is about 2.5 eV.", "The spins come out lying in the plane at right angles to c. Along c they cost 0.043 meV per magnetic atom more, so K = −0.158 MJ/m³. K is less than semilocal functionals usually miss by in an insulator, so which direction is easier isn't settled.", "In meV per magnetic atom, the energy along a less that along c is made of −0.048 from spin–orbit coupling in second variation and +0.005 from the dipolar fields between the atoms (without a sample's shape). Half the change in each element's spin–orbit energy is Cr −0.049, B +0.000, O +0.001. That splits what two elements cause together equally between them, and would add up to the first part if second order were exact.", "Orbital moments are means over a site's atoms, projected on orthogonalised (Löwdin) atomic orbitals, in second variation, and positive where parallel to the atom's spin.", "The anisotropy field 2|K|/M would be 0.49 T, but no field, magnetic hardness or energy product is given as a value, since K's sign isn't settled.", "The dipolar part is summed over the spin density of the run without spin–orbit coupling. It leaves out each atom's field on itself, taking an atom to be all the points that lie nearest to it. With touching spheres as the atoms, it would be +0.002 meV per magnetic atom, in place of +0.005.", "In its projected form, r²SCAN sees the spin density only along the direction that is being tested, so a tilt of the spins away from that direction has no exchange field. Symmetry lets the spins cant when they lie along some of these directions. The projected form leaves out the energy of that canting, which can exceed the whole anisotropy, and reverse its sign. Second variation in the multicollinear form, which includes canting but can also give an ion a false anisotropy, above all one of spin ½, comes out unstable, so the collinear order may be no minimum.", "The finest k-mesh has 800 points, with a smearing of 0.05 eV. The directions are compared by their free energies at that smearing. The PAW data and the cutoff, of 594 eV, are the defaults of the DFT code.", "The remaining notes are on the crystal's structure and ground state.", "The magnetic order is undecided, since the lowest states are too close to rank with confidence.", "The gap depends on the order: in r²SCAN+U and on the same k-points, another state, with opposed spins and no net moment, has a gap that is 0.26 eV wider."]}, "run_times": {"this_property": ["r²SCAN single point (10 atoms, 100 k-points, spin-polarised): 6 s on 4 vCPUs (Intel Xeon).", "NumPy and SciPy, dipolar sum over the spin density: 4 s on 4 vCPUs (Intel Xeon).", "r²SCAN single point with force-theorem magnetic anisotropy, continued from the converged state, 2 runs (10 atoms, 100 k-points, 800-point k-mesh for the non-self-consistent bands, spin-polarised): 41 to 58 s each on 4 vCPUs (Intel Xeon).", "Together these used 7.3 vCPU-minutes."]}}